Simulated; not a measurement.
{"formula": "Rb2Pu3TiO12", "space_group": "R-3", "property": "orbital make-up of the electronic states", "method": {"name": "r²SCAN+U (U = 1 eV on Pu and 1.4 eV on Ti), with Löwdin's projections of the states", "program": "dft", "known_error": "We haven't tested it with a U on an f shell, and without a U another choice of orbitals often changes a share by 10 to 60% of itself, and typically moves a centre by 0.1 eV, or by 0.3 for an early metal's d and 0.7 for a metal's p."}, "notes": ["The DFT code projects the states on free atoms' orbitals, made orthogonal by Löwdin's method, and our own script averages over energy, so counts and shares are approximate.", "A shell's centre is the mean energy of the middle 80% of its filled states, over all its element's atoms, and its marks are the means around their 10% and 90% points. Its count includes its share of the bonds, so a formally empty shell has one too.", "What a shell has below the lowest energy that is counted, as in the 2s bands of N, O and F, is left out, so its count can be short.", "Energies are from the valence-band top, and states are counted down to −12 eV, or −17 for Rb 4p. A shell may have gaps between its marks, so its centre is a mean and needn't be a level. Weight in a distant band can pull a mark far out, and the centre too.", "The U lowers the filled states of the shell that it acts on and raises the empty ones, so these figures depend on its size.", "In reality the 5f states of Pu are much changed by spin–orbit coupling and by correlation, which are left out, so their figures are only a rough guide.", "The shares of the highest filled and the lowest empty state are means over any states that are degenerate with them. Those within 0.3 eV can differ, since a flatter band nearby can outweigh that state.", "The rest of the states lies in shells that aren't named, such as most elements' outer s, or in no orbital, as between the atoms. Most metals' empty p shells aren't projected on, so their neighbours' counts and shares take in part of that weight.", "The d shell of Pu is wide enough to take in part of the neighbours' states, so its weight in the filled states can be too high.", "These states are calculated without spin–orbit coupling, which would split Rb 4p.", "The remaining notes are on the crystal's structure and ground state.", "r²SCAN+U can choose the wrong magnetic order, or give one to a crystal that really has none."], "caution": "The crystal's structure or ground state is in some doubt; see the notes after the results.", "values": {"filled_shells": {"Rb 4p": {"electrons_per_atom": 6.0, "centre_eV": -9.84, "lower_mark_eV": -9.9, "upper_mark_eV": -9.8}, "Pu 6d": {"electrons_per_atom": 1.6, "centre_eV": -3.83, "lower_mark_eV": -4.7, "upper_mark_eV": -2.3}, "Pu 5f": {"electrons_per_atom": 4.7, "centre_eV": -2.15, "lower_mark_eV": -3.7, "upper_mark_eV": -0.6}, "Ti 3d": {"electrons_per_atom": 1.8, "centre_eV": -3.59, "lower_mark_eV": -4.7, "upper_mark_eV": -1.6}, "O 2p": {"electrons_per_atom": 4.5, "centre_eV": -2.8, "lower_mark_eV": -4.4, "upper_mark_eV": -1.0}}, "shares_within_0.3_eV_of_the_valence_band_top_percent": {"O 2p": 49, "Pu 5f": 45, "Ti 3d": 2, "the rest": 4}, "shares_within_0.3_eV_of_the_conduction_band_bottom_percent": {"Pu 5f": 82, "O 2p": 12, "Ti 3d": 2, "Pu 6d": 1, "the rest": 3}, "shares_of_the_highest_filled_state_percent": {"O 2p": 52, "Pu 5f": 43, "the rest": 4}, "shares_of_the_lowest_empty_state_percent": {"Pu 5f": 87, "O 2p": 6, "Ti 3d": 4, "the rest": 4}, "other_spins_edge_below_the_valence_band_top_eV": 0.63, "other_spins_edge_above_the_conduction_band_bottom_eV": 0.62, "top_and_bottom_have_opposite_spins": false}, "structure": {"cell": {"a": 7.752, "c": 17.776}, "sites": [["Rb", "6c", 0, 0, 0.3602], ["Pu", "9d", 0.5, 0, 0.5], ["Ti", "3a", 0, 0, 0], ["O", "18f", 0.0759, 0.5091, 0.868], ["O", "18f", 0.0938, 0.5723, 0.6055]], "relaxed_in": "r²SCAN+U (U = 1 eV on Pu and 1.4 eV on Ti)", "starting_structure": "a calculated one from the Alexandria database"}, "ground_state": {"method": "r²SCAN+U", "program": "dft", "energy_above_hull_meV_per_atom": 114, "magnetic_order": "ferromagnetic"}, "notes_on_the_results": {"notes": ["The highest energy at which Rb 4p holds most of the states is −9.74 eV, and the next band begins 4.45 eV above that.", "The remaining notes are on the crystal's structure and ground state.", "The crystal's relaxation began in space group R-3m with 18 atoms in the primitive cell, and didn't keep that symmetry.", "The ground state's moments on plutonium are the spins alone, without the orbital moments that spin–orbit coupling brings. The real moments on plutonium, and their order, may be quite different, or they may vanish.", "The electrons with a U may settle in several states, and this is the lowest that a search found in this cell. An order of f orbitals can distort a crystal far more here than it really does."]}, "run_times": {"this_property": ["r²SCAN+U single point with density of states (18 atoms, 4×4×4 k-mesh, 9×9×9 k-mesh for the density of states, spin-polarised): 38 s on 16 vCPUs (AMD EPYC)."]}}